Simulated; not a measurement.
{"formula": "K2MnGeCl6", "space_group": "P-1", "property": "band gap", "method": {"name": "HSE06, without phonons or spin–orbit coupling", "program": "dft", "known_error": "We have no test on such magnets, and in our tests on 44 magnetic insulators of 3d metals HSE06 missed the measured gap by 0.7 eV on average."}, "notes": ["Whether the gap is direct is judged in the zone of the magnetic cell, which is twice as large as the crystal's primitive cell and folds its bands.", "Excitations within a partly filled d shell can absorb light far below this gap.", "The remaining notes are on the crystal's structure and ground state.", "r²SCAN+U+rVV10 can choose the wrong magnetic order, or give one to a crystal that really has none."], "values": {"band_gap_eV": 3.75, "gap_type": "indirect", "least_direct_gap_eV": 3.85, "sizes_of_the_largest_moments_within_atomic_spheres_μB": {"Mn": 4.46}}, "structure": {"cell": {"a": 7.046, "b": 7.045, "c": 7.17, "alpha": 119.41, "beta": 119.09, "gamma": 90.12}, "sites": [["K", "2i", 0.2413, 0.7577, 0.4995], ["Mn", "1a", 0, 0, 0], ["Ge", "1e", 0.5, 0.5, 0], ["Cl", "2i", 0.1799, 0.6922, 0.9973], ["Cl", "2i", 0.2269, 0.2264, 0.4907], ["Cl", "2i", 0.3214, 0.1965, 0.0304]], "relaxed_in": "r²SCAN+U+rVV10 (U = 1.7 eV on Mn)", "starting_structure": "a calculated one from the Alexandria database"}, "ground_state": {"method": "r²SCAN+U+rVV10", "program": "dft", "energy_above_hull_meV_per_atom": 43, "band_gap_eV": 3.15, "magnetic_order": "antiferromagnetic"}, "run_times": {"this_property": ["HSE06 single point with band energies (20 atoms, 12 k-points, bands at 7 k-points, spin-polarised): 60 s on 16 vCPUs (Intel Xeon)."]}}